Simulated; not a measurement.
{"formula": "CdCr2Se4", "space_group": "Fd-3m", "property": "relaxed structure and ground state", "method": {"name": "rev-vdW-DF2", "program": "VASP 6.6.1", "in_general": "The crystal is relaxed with density functional theory in VASP, a plane-wave PAW code, using rev-vdW-DF2, a nonlocal van der Waals functional, with spin. DFT starts from a learned potential's guess (PET-MAD or PET-OMat) where that lies near the starting structure, and from the starting structure too where the guess goes far. A few collinear magnetic orders are tried wherever a moment survives, and the relaxation keeps the starting symmetry unless such an order lowers it. All this is at 0 K, for perfectly ordered crystals, without zero-point energy, spin–orbit coupling or a Hubbard U. VASP gives the energies, forces and stresses, and our own optimiser moves the atoms and the cell, with the stress corrected for the finite cutoff.", "caveats": ["This functional's exchange is a GGA's, which makes a magnetic insulator's gap far too narrow, or closes it. In our test rev-vdW-DF2 gave NiCl₂ 1.0 eV, where HSE06 gave 4.2."]}, "notes": ["This functional's exchange is a GGA's, which makes a magnetic insulator's gap far too narrow, or closes it. In our test rev-vdW-DF2 gave NiCl₂ 1.0 eV, where HSE06 gave 4.2."], "structure": {"origin_choice": 2, "cell": {"a": 10.787}, "sites": [["Cd", "8a", 0.125, 0.125, 0.125], ["Cr", "16d", 0.5, 0.5, 0.5], ["Se", "32e", 0.2652, 0.2652, 0.2652]], "relaxed_in": "rev-vdW-DF2", "starting_structure": "a measured one from the Crystallography Open Database", "before_relaxation": {"space_group": "Fd-3m", "origin_choice": 2, "cell": {"a": 10.74}, "sites": [["Cd", "8a", 0.125, 0.125, 0.125], ["Cr", "16d", 0.5, 0.5, 0.5], ["Se", "32e", 0.2644, 0.2644, 0.2644]]}}, "values": {"volume_Å3_per_atom": 22.42, "density_g_per_cm3": 5.63, "formation_energy_eV_per_atom": -0.529, "band_gap_eV": 0.28, "least_direct_gap_eV": 0.37, "magnetic_order": "ferromagnetic", "net_spin_moment_μB_per_formula_unit": 6.0, "largest_atomic_spin_moment_μB": 2.85}, "measured": ["Measured at an unlisted temperature: a = 10.740 Å (Raccah et al., Journal of Applied Physics, 1966; COD 9012053). The relaxed volume is 1.3% larger. In the measured cell, the relaxed fractional coordinates put every atom within 0.02 Å of its measured place."], "notes_on_the_results": {"notes": ["Relaxed CdCr₂Se₄: space group Fd-3m, 14 atoms in the primitive cell, 22.42 Å³ per atom, 5.63 g/cm³", "Neighbours: Cd has 4 Se at 2.62 Å [CdSe₄ tetrahedron]. Cr has 6 Se at 2.54 Å [CrSe₆ octahedron, angles 82 to 98°]. Se has 3 Cr at 2.54 Å and 1 Cd at 2.62 Å. The shortest Cr–Cr distance is 3.81 Å.", "Formation energy: −0.529 eV per atom, from hcp Cd (space group P6_3/mmc), antiferromagnetic bcc Cr (space group Im-3m) and trigonal Se (space group P3_121).", "Magnetism: ferromagnetic, with a net moment of 6.00 μB per formula unit (μ₀M = 0.446 T). The moments within atomic spheres, whose radii are about 0.4 of each atom's shortest bond and so grow with it, are Cr 2.85, Se −0.08 μB.", "This is the lowest state found from six collinear starts. On the structure relaxed from parallel spins, rougher runs with fewer k-points give the states these energies in meV per Cr, by the share of Cr–Cr pairs that are opposed: parallel, 0; 1/4 at 3.81 Å and half at 6.61 Å, +14.7; 1/3 at 3.81 Å and 2/3 at 6.61 Å, +17.9; 2/3 at 3.81 Å and 1/3 at 6.61 Å, +48. With each relaxed and with the full k-points, the best other state lies 13.9 meV per Cr higher. The gap depends on that small lead: on the k-points of the final runs in rev-vdW-DF2, the opposed order at +13.9 meV per Cr has a gap about 0.5 eV wider than this one's. The list leaves out further states, from +61 up.", "Band gap (rev-vdW-DF2): 0.28 eV, from the top of the valence bands at a point near k = (0.38, 0.29, 0) in the majority spin to the bottom of the conduction bands at Γ in the other. At their nearest, the two edges' k-points lie 0.28 Å⁻¹ apart. The least direct gap within one spin is 0.37 eV, at Γ. Here k is in the reciprocal axes of the conventional cell."]}, "run_times": {"this_calculation": ["VASP, rev-vdW-DF2 single point, 6 runs (14 atoms): from 41 s (3×3×3 k-mesh, light settings) to 1.8 min (4×4×4 k-mesh, spin-polarised, light settings) on 16 vCPUs, summing to 7.4 min.", "VASP, rev-vdW-DF2 single point, 4 runs (28 atoms, 32 k-points, spin-polarised): from 5.2 min to 16 min (both of those: light settings) on 32 vCPUs (AMD EPYC), summing to 33 min.", "The learned potential PET-OMat, finite-difference Hessian to precondition DFT's relaxation, 2 runs: 9 s (14 atoms) and 12 s (28 atoms) on 4 vCPUs (AMD EPYC).", "VASP, rev-vdW-DF2 relaxation (14 atoms, 3×3×3 k-mesh, spin-polarised, 3 steps): 3.1 min on 16 vCPUs (AMD EPYC).", "VASP, rev-vdW-DF2 relaxation (28 atoms, 25 k-points, spin-polarised, 4 steps): 11 min on 32 vCPUs (AMD EPYC).", "VASP, rev-vdW-DF2 single point with band energies (14 atoms, 4×4×4 k-mesh, bands at 44 k-points, spin-polarised): 6.3 min on 16 vCPUs (Intel Xeon).", "Together these used 28 vCPU-hours."]}}